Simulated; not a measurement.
{"formula": "K2ZnF4", "space_group": "I4/mmm", "property": "phonon spectrum", "method": {"name": "harmonic phonons by finite displacements in r²SCAN", "program": "The DFT code for the forces and phonopy 4.13 for the interpolation, with our own scripts for the force constants and sums", "known_error": "In our tests of r²SCAN on insulators without moments, the highest optical frequency at Γ, without any longitudinal shift, was typically 1.3% from the measured one (91 crystals) and the entropy at 298 K 1.2% (62), with nine in ten within about 6 and 4%, but one soft polar mode was 30% too low."}, "notes": ["The force constants are from frozen waves at 10 distinct wavevectors, on a superlattice that is at least 11 Å across.", "The LO–TO splitting is from Born charges and ε∞ found by perturbation theory with r²SCAN.", "The optical frequencies at Γ are without the shift of the longitudinal modes.", "The sums over the modes are given whether or not the crystal survives to each temperature, and leave out anharmonicity and thermal expansion.", "An instability between the calculated wavevectors could be missed, as could a weak one to a uniform strain.", "The Debye temperature is that of a Debye spectrum with the same mean frequency, and can lie far from the usual one, which rests on the sound waves.", "The dispersion's lines are in the reciprocal axes of the conventional cell, and run from Γ up to the wave that doubles the primitive cell. A point with * is interpolated, which is least sure for the lowest branches, and can make a real mode imaginary. At ζ = 0 the longitudinal modes have their shift for that direction.", "Wavevectors q are in the reciprocal axes of the conventional cell.", "The remaining notes are on the crystal's structure and ground state.", "The gap of a halide in r²SCAN is typically 25 to 35% too narrow, by our tests."], "values": {"has_imaginary_modes": false, "highest_frequency_cm-1": 514, "optical_frequencies_at_gamma_cm-1": [108, 108, 120, 120, 155, 155, 157, 157, 169, 183, 185, 196, 196, 253, 358, 359, 430, 430], "highest_longitudinal_frequency_at_gamma_cm-1": 479, "frequencies_at_zone_boundary_cm-1": {"q = (0, 0, 1)": [41, 41, 95, 95, 106, 124, 124, 150, 150, 157, 159, 161, 161, 183, 196, 196, 293, 397, 412, 430, 430], "q = (1/2, 1/2, 0)": [78, 87, 97, 111, 121, 125, 126, 148, 153, 153, 170, 171, 233, 238, 260, 261, 264, 280, 306, 357, 514], "q = (1/2, 0, 1/2)": [92, 92, 94, 97, 101, 130, 132, 155, 163, 163, 172, 174, 193, 201, 226, 252, 291, 293, 368, 426, 470]}, "dispersion_cm-1": {"(ζ, 0, 0)": {"ζ = 0": [0, 0, 0, 108, 108, 120, 141, 155, 157, 157, 158, 169, 183, 185, 196, 253, 290, 358, 359, 430, 478], "ζ = 1/4*": [50, 53, 98, 106, 113, 113, 130, 152, 157, 162, 165, 171, 196, 199, 208, 251, 282, 334, 358, 428, 476], "ζ = 1/2": [86, 91, 98, 101, 102, 129, 132, 154, 155, 168, 174, 174, 193, 205, 223, 256, 273, 309, 366, 426, 470], "ζ = 3/4*": [66, 77, 96, 96, 116, 124, 141, 147, 150, 153, 160, 168, 178, 196, 204, 244, 281, 323, 388, 428, 473], "ζ = 1": [41, 41, 95, 95, 106, 124, 124, 150, 150, 157, 159, 161, 161, 183, 196, 196, 293, 397, 412, 430, 430]}, "(ζ, ζ, 0)": {"ζ = 0": [0, 0, 0, 108, 108, 120, 141, 155, 157, 157, 158, 169, 183, 185, 196, 253, 290, 358, 359, 430, 478], "ζ = 1/8*": [32, 44, 70, 108, 113, 124, 139, 140, 151, 157, 169, 173, 188, 198, 199, 252, 286, 345, 358, 417, 488], "ζ = 1/4": [61, 79, 110, 111, 115, 132, 133, 138, 140, 148, 178, 183, 203, 218, 219, 246, 276, 319, 358, 379, 502], "ζ = 3/8*": [77, 94, 98, 118, 122, 122, 126, 144, 144, 152, 175, 176, 233, 237, 237, 247, 267, 297, 331, 358, 511], "ζ = 1/2": [78, 87, 97, 111, 121, 125, 126, 148, 153, 153, 170, 171, 233, 238, 260, 261, 264, 280, 306, 357, 514]}, "(0, 0, ζ)": {"ζ = 0": [0, 0, 0, 108, 108, 120, 120, 155, 155, 157, 157, 183, 185, 191, 196, 196, 287, 359, 430, 430, 440], "ζ = 1/4*": [14, 14, 33, 106, 106, 121, 121, 154, 154, 158, 158, 180, 183, 189, 196, 196, 288, 363, 430, 430, 438], "ζ = 1/2": [27, 27, 65, 102, 102, 122, 122, 152, 152, 160, 160, 171, 180, 183, 196, 196, 290, 373, 430, 430, 431], "ζ = 3/4*": [37, 37, 92, 97, 97, 123, 123, 151, 151, 161, 161, 162, 166, 183, 196, 196, 292, 387, 420, 430, 430], "ζ = 1": [41, 41, 95, 95, 106, 124, 124, 150, 150, 157, 159, 161, 161, 183, 196, 196, 293, 397, 412, 430, 430]}}, "density_of_states": {"bin_width_cm-1": 40, "percent_of_modes": [0, 5, 18, 23, 15, 10, 8, 5, 3, 5, 3, 1, 3]}, "mean_frequency_cm-1": 202, "mean_frequency_by_element_cm-1": {"K": 131, "Zn": 202, "F": 237}, "debye_temperature_of_the_mean_frequency_K": 387, "widest_gap_cm-1": 0, "zero_point_energy_meV_per_atom": 37.6, "vibrational_free_energy_meV_per_atom": {"50 K": 37, "100 K": 34, "200 K": 18, "298 K": -9, "600 K": -132, "1000 K": -354}, "vibrational_entropy_J_per_K_mol_atoms": {"50 K": 2.5, "100 K": 9.4, "200 K": 21.5, "298 K": 30.2, "600 K": 46.8, "1000 K": 59.3}, "isochoric_heat_capacity_J_per_K_mol_atoms": {"50 K": 5.9, "100 K": 14.0, "200 K": 20.6, "298 K": 22.7, "600 K": 24.3, "1000 K": 24.7}, "isochoric_specific_heat_at_298_K_J_per_g_K": 0.723, "mean_on_site_force_constant_N_per_m": {"K": 44, "Zn": 192, "F": 79}, "rms_displacement_along_one_axis_at_298_K_Å": {"K": 0.124, "Zn": 0.088, "F": 0.13}, "rms_displacement_along_one_axis_at_0_K_Å": {"K": 0.06, "Zn": 0.041, "F": 0.07}, "rms_displacement_by_axis_at_298_K_Å": {"K": {"c": 0.108, "perpendicular to c": 0.132}, "Zn": {"c": 0.096, "perpendicular to c": 0.083}, "F": {"c": 0.124, "perpendicular to c": 0.133}}}, "structure": {"cell": {"a": 4.047, "c": 13.049}, "sites": [["K", "4e", 0, 0, 0.3549], ["Zn", "2a", 0, 0, 0], ["F", "4c", 0, 0.5, 0], ["F", "4e", 0, 0, 0.1548]], "relaxed_in": "r²SCAN", "starting_structure": "a measured one from the Crystallography Open Database"}, "ground_state": {"method": "r²SCAN", "program": "dft", "energy_above_hull_meV_per_atom": 0, "magnetic_order": "none"}, "notes_on_the_results": {"notes": ["The zone's boundary is listed only where a wave doubles the cell. The softest mode there has 35% of its kinetic energy on F, 35% on Zn and 30% on K, and moves the atoms mostly perpendicular to c.", "The spectrum has no gap wider than 6 cm⁻¹."]}, "run_times": {"this_property": ["r²SCAN single point, 25 runs: from 7 s (7 atoms, 128 k-points) to 21 s (14 atoms, 64 k-points) on 4 vCPUs (AMD EPYC), summing to 6.2 min.", "r²SCAN single point, 24 runs (28 atoms, 32 k-points): 9 to 13 s each on 16 vCPUs (AMD EPYC), summing to 4.3 min.", "r²SCAN DFPT permittivity and Born charges with their ground state (7 atoms, 100 k-points, further k-points of its own for the field's response): 12 s on 4 vCPUs (AMD EPYC).", "phonopy, phonon spectrum and thermal properties from given force constants (7 atoms): 3 s on 4 vCPUs (AMD EPYC).", "phonopy, phonon density of states from given force constants (7 atoms): 3 s on 4 vCPUs (AMD EPYC).", "phonopy, phonon dispersion from given force constants (7 atoms): 3 s on 4 vCPUs (AMD EPYC).", "Together these used 96 vCPU-minutes."]}}